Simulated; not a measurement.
{"formula": "V2Te", "space_group": "P4/nmm", "property": "relaxed structure and formation energy", "method": {"name": "r²SCAN+rVV10", "program": "dft", "known_error": "On layered crystals in our tests, it missed measured formation enthalpies by 0.08 eV per atom and volumes by 1.9% on average. Its competing phases and elements may have used any of our builds. Put on one zero, their energies agreed within 0.13 meV per atom in nine of ten, but about one magnetic run in fifty ended in another state."}, "notes": ["The values with spin–orbit coupling rest on a further run, with no atom moved and the spins started along c. All the others leave it out.", "The hull is built from a list of measured and predicted phases of these elements, in the same method. Most of those were relaxed by a learned potential and then loosely by DFT, which in a few left the potential's cell as it was.", "In our tests the cohesive energies of 22 transition metals missed by 0.4 eV per atom on average, and a compound carries its elements' errors in proportion.", "The states at the Fermi level are averaged over about 0.1 eV.", "A label such as V1 counts that element's sites, in the structure's order.", "The formation energy is relative to bcc V and trigonal Te.", "Our list of phases has no other structure of this formula, so none was compared.", "r²SCAN+rVV10 can give a metal moments that are too large, or that the real one lacks, and can choose the wrong order."], "caution": "Some of these results are doubtful; see the notes after them.", "structure": {"origin_choice": 2, "cell": {"a": 3.237, "c": 10.495}, "sites": [["V", "2c", 0.25, 0.25, 0.0676], ["V", "2c", 0.25, 0.25, 0.8073], ["Te", "2c", 0.25, 0.25, 0.3388]], "relaxed_in": "r²SCAN+rVV10", "before_relaxation": {"source": "a guess, made by putting other elements into a structure that a learned potential had relaxed, and scaling its cell", "space_group": "P4/nmm", "origin_choice": 2, "cell": {"a": 3.316, "c": 10.382}, "sites": [["V", "2c", 0.25, 0.25, 0.0706], ["V", "2c", 0.25, 0.25, 0.7893], ["Te", "2c", 0.25, 0.25, 0.3538]]}}, "values": {"formation_energy_eV_per_atom": -0.201, "energy_above_hull_meV_per_atom": 221, "cohesive_energy_eV_per_atom": 4.33, "band_gap_eV": 0.0, "states_at_fermi_level_per_eV_per_atom": 0.55, "unenhanced_sommerfeld_coefficient_mJ_per_K2_per_mol_of_atoms": 1.31, "density_g_per_cm3": 6.93, "volume_Å3_per_atom": 18.33, "magnetic_order": "antiferromagnetic", "kind_of_order_is_decided_in_this_method": false, "net_moment_μB_per_formula_unit": 0.0, "formation_energy_with_spin_orbit_eV_per_atom": -0.197, "band_gap_with_spin_orbit_eV": 0.0, "states_at_fermi_level_with_spin_orbit_per_eV_per_atom": 0.55, "dimensions_of_bonding": 2, "is_polar": false, "nearest_neighbours_Å": {"V–V": 2.64, "V–Te": 2.75}, "neighbours": {"V1": "13 V (9 at 2.64 to 2.73 and 4 at 3.24 Å) and 1 Te at 2.85 Å", "V2": "9 V (4 at 2.64, 1 at 2.73 and 4 at 3.24 Å) and 4 Te at 2.75 Å", "Te": "5 V (4 at 2.75 and 1 at 2.85 Å) and 4 Te at 3.24 Å"}, "lowest_mixture_of_other_formulas": [{"formula": "VTe", "space_group": "P6_3/mmc", "share_of_atoms": 0.667, "formation_energy_eV_per_atom": -0.633, "structure_is_from": "the Materials Project"}, {"formula": "V", "share_of_atoms": 0.333}], "energy_above_that_mixture_meV_per_atom": 221}, "notes_on_the_results": {"notes": ["DFT reaches this structure both by itself and after a learned potential has taken the relaxation's first steps. No distortion of lower symmetry was looked for, except any that an order of spins or orbitals brings, so the crystal may be unstable against one.", "Through its 1 Te, V1 shares corners with 4 V (V–Te–V 56°). Through its 4 Te, V2 shares edges with 4 V, and corners with 8 V (V–Te–V 56 to 112°).", "The strongest bonds, judged by their lengths, form layers, and the shortest contact between those is Te–Te at 4.09 Å.", "The magnetic order is undecided, since the lowest states are too close to rank with confidence."]}, "run_times": {"relaxation_and_ground_state": ["The learned potential PET-OMat, first guess at the structure, which DFT may not use (6 atoms): 11 s on 4 vCPUs (AMD EPYC).", "r²SCAN+rVV10 single point, 5 runs (6 atoms, spin-polarised): from 25 s (100 k-points) to 4.8 min (392 k-points, light settings) on 4 vCPUs (AMD EPYC), summing to 9.1 min.", "r²SCAN+rVV10 single point, 3 runs (12 atoms, 196 k-points, spin-polarised, light settings): 18 to 38 s each on 16 vCPUs (AMD EPYC), summing to 76 s.", "r²SCAN+rVV10 relaxation, 8 runs: from 10 s (6 atoms, 1,024 k-points, 4 steps) to 35 s (12 atoms, 512 k-points, spin-polarised, 5 steps) on 16 vCPUs (AMD EPYC), summing to 2.6 min.", "r²SCAN+rVV10 relaxation, 3 runs (6 atoms): from 14 s (128 k-points, spin-polarised, 6 steps) to 17 s (384 k-points, 7 steps) on 4 vCPUs (AMD EPYC), summing to 48 s.", "r²SCAN+rVV10 single point, 5 runs (6 atoms, light settings): from 8 s (392 k-points) to 16 s (392 k-points, spin-polarised) on 4 vCPUs (AMD EPYC), summing to 61 s.", "r²SCAN+rVV10 single point, 5 runs (12 atoms, spin-polarised, light settings): from 6 s (196 k-points) to 13 s (216 k-points) on 16 vCPUs (AMD EPYC), summing to 47 s.", "r²SCAN+rVV10 single point with band energies (12 atoms, 512 k-points, bands at 120 k-points, spin-polarised): 23 s on 16 vCPUs (AMD EPYC).", "r²SCAN+rVV10 single point with density of states (12 atoms, 98 k-points, 784-point k-mesh for the density of states, spin-polarised): 13 s on 16 vCPUs (AMD EPYC).", "r²SCAN+rVV10+SOC single point with density of states (12 atoms, 98 k-points, 784-point k-mesh for the density of states): 3.3 min on 16 vCPUs (AMD EPYC).", "Together these used 3.0 vCPU-hours."]}}